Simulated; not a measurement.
{"formula": "Ca(N3)2·2H2O", "space_group": "P2_1/c", "property": "relaxed structure and formation energy", "method": {"name": "r²SCAN+rVV10", "program": "dft", "known_error": "On layered crystals in our tests, it missed measured formation enthalpies by 0.08 eV per atom and volumes by 1.9% on average. Its competing phases and elements may have used any of our builds. Put on one zero, their energies agreed within 0.13 meV per atom in nine of ten, but about one magnetic run in fifty ended in another state."}, "notes": ["The hull is built from a list of measured and predicted phases of these elements, in the same method. Most of those were relaxed by a learned potential and then loosely by DFT, which in a few left the potential's cell as it was.", "The formation energy leaves out zero-point energy, which matters with so much hydrogen.", "A label such as O1 counts that element's sites, in the structure's order.", "The formation energy is relative to fcc Ca, O₂ molecules, N₂ molecules and H₂ molecules.", "Our list of phases has no other structure of this formula, so none was compared.", "r²SCAN makes azides too stable beside N₂. In our tests without dispersion, 11 metal azides all came out below their measured formation enthalpies (Gray and Waddington, 1956, Proc. R. Soc. Lond. A 235, 106), by 0.5 to 1.1 eV for each N₃ group. So an azide can seem stable though the real one would release energy by giving off N₂.", "The gap in r²SCAN+rVV10 is typically 20 to 30% too narrow, by our tests."], "structure": {"cell": {"a": 7.819, "b": 6.017, "c": 11.688, "beta": 111.74}, "sites": [["Ca", "4e", 0.1693, 0.2465, 0.4879], ["O", "4e", 0.0111, 0.0883, 0.6168], ["O", "4e", 0.1361, 0.5822, 0.6108], ["N", "4e", 0.2015, 0.5727, 0.3546], ["N", "4e", 0.3214, 0.1124, 0.3404], ["N", "4e", 0.3599, 0.6027, 0.373], ["N", "4e", 0.3583, 0.5846, 0.0992], ["N", "4e", 0.4816, 0.1003, 0.3707], ["N", "4e", 0.486, 0.1261, 0.1093], ["H", "4e", 0.0743, 0.7013, 0.8718], ["H", "4e", 0.0898, 0.0423, 0.7012], ["H", "4e", 0.1881, 0.5215, 0.6952], ["H", "4e", 0.229, 0.6942, 0.6089]], "relaxed_in": "r²SCAN+rVV10", "before_relaxation": {"source": "a measured one from the Crystallography Open Database", "space_group": "P2_1/c", "cell": {"a": 7.855, "b": 6.142, "c": 12.011, "beta": 112.31}, "sites": [["Ca", "4e", 0.1714, 0.2457, 0.4875], ["O", "4e", 0.0122, 0.0896, 0.614], ["O", "4e", 0.1362, 0.5836, 0.6089], ["N", "4e", 0.1999, 0.5677, 0.3562], ["N", "4e", 0.3179, 0.1099, 0.3409], ["N", "4e", 0.3592, 0.5984, 0.3737], ["N", "4e", 0.3612, 0.5789, 0.0992], ["N", "4e", 0.4786, 0.0971, 0.3713], ["N", "4e", 0.4866, 0.1254, 0.1091], ["H", "4e", 0.0754, 0.6896, 0.8841], ["H", "4e", 0.0858, 0.0487, 0.6915], ["H", "4e", 0.1814, 0.5273, 0.6852], ["H", "4e", 0.2039, 0.704, 0.6016]]}}, "values": {"formation_energy_eV_per_atom": -0.644, "energy_above_hull_meV_per_atom": 239, "cohesive_energy_eV_per_atom": 4.19, "band_gap_eV": 4.65, "gap_is_direct": false, "least_direct_gap_eV": 4.7, "density_g_per_cm3": 2.08, "volume_Å3_per_atom": 9.82, "magnetic_order": "none", "dimensions_of_bonding": 2, "is_polar": false, "nearest_neighbours_Å": {"O–H": 0.99, "N–N": 1.15, "Ca–O": 2.46}, "neighbours": {"Ca": "4 O at 2.46 to 2.55 Å and 4 N at 2.48 to 2.58 Å [CaO₄N₄ square antiprism; 1 more N at 3.18 Å]", "O1 and O2": "2 H at 0.99 to 1.00 Å (104 to 105° apart) and 2 Ca at 2.46 to 2.55 Å (Ca–O–Ca 109 to 111°)", "N1, N2, N4 and N6": "1 N at 1.15 to 1.19 Å and 1 Ca at 2.48 to 2.58 Å", "N3 and N5": "2 N at 1.15 to 1.19 Å (178 to 179° apart)", "H1 and H4": "1 O at 1.00 Å, facing 1 N at 1.70 to 1.74 Å (O–H···N 171 to 172°)", "H2 and H3": "1 O at 0.99 Å, facing 1 N at 1.82 Å (O–H···N 168 to 170°)"}, "lowest_mixture_of_other_formulas": [{"formula": "N2", "space_group": "P4_2/mnm", "share_of_atoms": 0.41, "formation_energy_eV_per_atom": -0.047, "structure_is_from": "the Materials Project"}, {"formula": "Ca(OH)2", "space_group": "P-3m1", "share_of_atoms": 0.385, "formation_energy_eV_per_atom": -2.052, "structure_is_from": "the Materials Project"}, {"formula": "NH3", "space_group": "P2_13", "share_of_atoms": 0.205, "formation_energy_eV_per_atom": -0.365, "structure_is_from": "the Materials Project"}], "energy_above_that_mixture_meV_per_atom": 239}, "measured": ["Measured at an unlisted temperature: a = 7.855 Å, b = 6.142 Å, c = 12.011 Å and β = 112.31° (Mautner et al., Monatshefte für Chemie 119, 921, 1988; COD 1538806). The relaxed volume is 4.7% smaller. In the measured cell, the relaxed fractional coordinates put every atom but H within 0.05 Å of its measured place, and every H within 0.20 Å. A measured place of H is often rough, above all where it was found with X-rays, which hardly see H and put it too near the atom that it is bonded to.", "Measured: volume 10.31 Å³/atom (diffraction)."], "notes_on_the_results": {"notes": ["DFT reaches this structure both by itself and after a learned potential has taken the relaxation's first steps. No distortion of lower symmetry was looked for, except any that an order of spins or orbitals brings, so the crystal may be unstable against one.", "Through its 4 O and 4 N, Ca shares edges with 2 Ca.", "The strongest bonds, judged by their lengths, form layers, and the shortest contact between those is N–H at 1.82 Å. Between atoms other than H it is O–N at 2.79 Å.", "The relaxed crystal is itself among the listed phases, one from the Materials Project, and the Materials Project or the COD lists a sample in its space group.", "No moments survive from a start with parallel spins.", "The band gap is indirect, from the zone-boundary point k = (0.5, 0, 0) to a point near k = (0, 0.28, 0). The least direct gap lies at Γ. Here k is in the reciprocal axes of the conventional cell."]}, "run_times": {"relaxation_and_ground_state": ["The learned potential PET-MAD, first guess at the structure, which DFT may not use (52 atoms): 19 s on 4 vCPUs (Intel Xeon).", "r²SCAN+rVV10 single point, 2 runs (52 atoms, 18 k-points, spin-polarised): 11 to 14 s each on 16 vCPUs (AMD EPYC).", "r²SCAN+rVV10 relaxation, 3 runs (52 atoms): from 16 s (72 k-points, 2 steps) to 24 s (12 k-points, 8 steps) on 16 vCPUs (AMD EPYC), summing to 58 s.", "r²SCAN+rVV10 single point with band energies, 2 runs (52 atoms, 24 k-points): 18 s (bands at 36 k-points) and 26 s (bands at 65 k-points) on 16 vCPUs (AMD EPYC).", "Together these used 35 vCPU-minutes."]}}